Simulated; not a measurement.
{"formula": "Na2HgNiF6", "space_group": "P2_1/c", "property": "altermagnetism and spin splitting", "method": {"name": "r²SCAN+U (U = 2.4 eV on Ni)", "program": "dft", "known_error": "Its classing of a given order agreed with a second analysis for all 137 antiferromagnets in our tests, so it is as sure as the calculated order and structure."}, "notes": ["The values leave out spin–orbit coupling.", "The remaining notes are on the crystal's structure and ground state.", "In our tests on five chlorides and bromides, the gap in r²SCAN with a U was up to 1.5 eV too narrow. We have tested no fluoride, whose gap may be several eV too narrow.", "r²SCAN+U can choose the wrong magnetic order, or give one to a crystal that really has none."], "caution": "Some of these results are doubtful; see the notes after them.", "values": {"is_altermagnet": false, "largest_spin_moment_within_a_sphere_μB": 1.74, "best_other_order_less_best_altermagnet_meV_per_magnetic_atom": -0.5}, "structure": {"cell": {"a": 5.507, "b": 5.851, "c": 9.783, "beta": 124.99}, "sites": [["Na", "4e", 0.2493, 0.0568, 0.7357], ["Hg", "2a", 0, 0, 0], ["Ni", "2d", 0.5, 0, 0.5], ["F", "4e", 0.1434, 0.0797, 0.2717], ["F", "4e", 0.2428, 0.6711, 0.0473], ["F", "4e", 0.4211, 0.217, 0.0876]], "relaxed_in": "r²SCAN+U (U = 2.4 eV on Ni)", "starting_structure": "a calculated one from the Alexandria database"}, "ground_state": {"method": "r²SCAN+U", "program": "dft", "energy_above_hull_meV_per_atom": 24, "magnetic_order": "antiferromagnetic"}, "notes_on_the_results": {"notes": ["In the calculated order, spins are opposed in all of the Ni–Ni pairs at 5.51 Å and in half at 5.65 Å. The real crystal's pattern can be another.", "It isn't an altermagnet, since a translation takes one spin's atoms to the other's, which makes the two spins' bands the same at every k-point. Of the orders that were searched, the best altermagnet lies within 0.5 meV per Ni of it, which is too close to rank. That compares the best order of each sort on the structure and k-points of the search's rougher runs, and so leaves out what each gains by relaxing."]}}